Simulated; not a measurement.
{"molecule": "HfF2(OH)2", "what": "The cross section and rate for the ionisation of difluorodihydroxohafnium by electrons, with its polarisability, in the gas", "formula": "H2F2HfO2", "ligands": {"OH": "hydroxo"}, "about": "Each species is calculated as one molecule in vacuum, in its lowest form found. Molecules are chosen to fill series, and some have never been made.", "series": ["The ions of MF2(OH)2, in the gas", "The ions of Hf(OH)2X2, in the gas", "The ions of HfF2X2, in the gas", "The ions of HfFₙ(OH)2, in the gas", "The ions of HfF₄₋ₙ(OH)ₙ, in the gas", "The ions of HfF2(OH)ₙ, in the gas"], "method": {"structure": "The lowest form found of the neutral, a singlet, from starts that the learned potential OrbMol-v2 proposed. It was relaxed in ωB97X-D3(BJ), in PySCF.", "cross_section": "The binary-encounter-Bethe (BEB) model of Kim and Rudd (Phys. Rev. A 50, 3954), a formula with no fitted constant, on the binding and kinetic energies of Hartree–Fock orbitals from PySCF 2.15.1. Those are in def2-TZVP. The level with the largest share (100%) of the orbital that ωB97X-D3(BJ)'s ion lacks is moved to ωB97M-V's vertical ionisation energy, as is any that lies above that, and the others keep Hartree–Fock's energies, which are often too deep. The rates depend strongly on those levels, so they're rougher than the peak. It's the total over all the ions that a collision gives, but leaves out excitation followed by autoionisation. Orbitals of like energies are listed together. Atoms beyond Ne have that basis uncontracted, and SBKJC core potentials, after Huo and Kim (Chem. Phys. Lett. 319, 576). Ionisation from those cores is left out.", "on_G₀W₀'s_levels": "The same sum, on ωB97X-D3(BJ)'s orbitals in that basis, with their binding energies from PySCF's G₀W₀ (density-fitted, by analytic continuation), and with no level moved. Each estimates a band of the photoelectron spectrum, without spin–orbit coupling, though beyond about 20 eV a real band often breaks up into satellites. Levels that DFT puts deeper than 40 eV only keep DFT's energies, and are marked so. A level's make-up is Löwdin's, in the free atoms' orbitals.", "dipole_and_polarisability": "ωB97M-V without its VV10 term, in PySCF, with all electrons in x2c-TZVPPall and diffuse functions. The polarisability is the electronic part alone, from the dipole in small static fields."}, "checks_against_measurements": ["On 1 measured peak cross section of a transition metal's compound, BEB on Hartree–Fock's levels is off by 0.30 Å² (2.0%), but that is too few to judge. BEB on G₀W₀'s levels is off by 9.7%.", "The rates, and the cross sections away from the peak, aren't checked.", "On 23 measured first photoelectron bands of transition metals' compounds (mostly closed shells), G₀W₀ is off by a mean of 0.25 eV (2.6%) and at most 0.7 eV, which passes the limit of 5% that was set beforehand. Their deeper levels aren't checked.", "On 16 measured polarisabilities (of hydrides, halides, three metallocenes and OsO4), ωB97M-V is off by a mean of 0.31 Å³ (3.6%), which passes the limit of 6% that was set beforehand, as do its trends. It had no case like this one, so this counts as unchecked."], "vertical_ionisation_energy_eV": {"ωB97M-V": 12.2, "PBE0-D3(BJ)": 11.78, "r²SCAN-D4": 11.44, "B2GP-PLYP-D3(BJ)": 12.2, "CCSD(T)": 12.35}, "Hartree–Fock_orbitals_[binding_eV,kinetic_eV,electrons]": [[14.0, 59.4, 2, "moved to the ionisation energy"], [14.2, 58.6, 4], [14.6, 56.2, 2], [16.6, 81.1, 4], [17.1, 77.4, 4], [17.6, 80.5, 4], [19.1, 56.1, 2], [19.5, 53.6, 2], [35.5, 74.5, 4], [40.7, 101.4, 4], [46.7, 45.4, 4], [47.0, 49.8, 2], [82.8, 33.1, 2], [559.5, 794.4, 4], [714.4, 1013.4, 4]], "BEB_cross_section_Å²": {"15 eV": 0.235, "20 eV": 1.48, "30 eV": 4.17, "50 eV": 6.92, "70 eV": 8.12, "100 eV": 8.62, "200 eV": 7.77, "500 eV": 5.05, "1000 eV": 3.19}, "its_peak": {"eV": 107, "Å²": 8.63}, "BEB_rate_coefficient_for_Maxwellian_electrons_m³_per_s": {"kT = 2 eV": {"value": 4e-17, "with_the_methods'_highest_and_lowest_ionisation_energies": [3.8e-17, 5.2e-17]}, "kT = 3 eV": {"value": 5.5e-16, "with_the_methods'_highest_and_lowest_ionisation_energies": [5.3e-16, 6.3e-16]}, "kT = 5 eV": {"value": 5.5e-15, "with_the_methods'_highest_and_lowest_ionisation_energies": [5.4e-15, 5.9e-15]}, "kT = 10 eV": {"value": 4e-14, "with_the_methods'_highest_and_lowest_ionisation_energies": [3.9e-14, 4.1e-14]}}, "on_G₀W₀'s_levels": {"G₀W₀_levels_[binding_eV,kinetic_eV,electrons,make-up]": [[12.5, 61.2, 4, "92% O 2p"], [12.7, 62.9, 2, "81% O 2p"], [13.0, 58.3, 2, "82% O 2p"], [14.3, 84.3, 2, "98% F 2p"], [14.8, 76.9, 4, "84% F 2p"], [14.9, 76.3, 2, "83% F 2p"], [15.4, 80.3, 4, "86% F 2p"], [17.5, 57.6, 2, "68% O 2p"], [17.9, 54.7, 2, "71% O 2p"], [30.9, 75.3, 4, "73% O 2s"], [35.4, 106.5, 4, "87% F 2s"], [42.1, 44.0, 6, "92% Hf 5p", "DFT's"], [74.0, 33.6, 2, "98% Hf 5s", "DFT's"], [523.1, 793.8, 4, "100% O 1s", "DFT's"], [672.8, 1012.9, 4, "100% F 1s", "DFT's"]], "BEB_cross_section_Å²": {"15 eV": 0.515, "20 eV": 2.44, "30 eV": 5.49, "50 eV": 8.59, "70 eV": 9.82, "100 eV": 10.3, "200 eV": 9.06, "500 eV": 5.81, "1000 eV": 3.65}, "its_peak": {"eV": 100, "Å²": 10.3}, "BEB_rate_coefficient_for_Maxwellian_electrons_m³_per_s": {"kT = 2 eV": 7.6e-17, "kT = 3 eV": 9.4e-16, "kT = 5 eV": 8.3e-15, "kT = 10 eV": 5.3e-14}, "agreement": "Its first level, at 12.37 eV, is 1% above ωB97M-V's vertical ionisation energy. Its peak is 19% above that on Hartree–Fock's levels, and its rate at kT = 3 eV is 71% above theirs."}, "in_ωB97M-V": {"dipole_moment_D": 3.36, "mean_polarisability_Å³": 6.58}, "atoms_in_ωB97X-D3(BJ)_Å": "Hf 0.000 0.000 0.000; F 1.910 -0.090 -0.186; F -0.491 1.824 0.352; O -0.533 -1.091 1.483; H -0.861 -1.706 2.130; O -0.817 -0.566 -1.639; H -1.277 -0.950 -2.378", "run_times": ["ωB97X-D3(BJ) relaxations of a neutral species, with its vibrations, and its single points in four functionals and with spin–orbit coupling, and its ions at that structure, its Hartree–Fock orbitals and its dipole in small fields, in PySCF (7 atoms): 264 s on 8 vCPUs (AMD EPYC).", "ωB97X-D3(BJ) single points of a neutral and its cation, with the neutral's Hartree–Fock orbitals and G0W0 levels, in PySCF (7 atoms): 47 s on 4 vCPUs (AMD EPYC)."]}